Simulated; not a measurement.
{"formula": "NbSiAs", "space_group": "P4/nmm", "property": "orbital make-up of the electronic states", "method": {"name": "r²SCAN, with Löwdin's projections of the states", "program": "our DFT code", "known_error": "In our tests on 61 crystals, our DFT code and VASP agreed within 0.05 eV on a centre and 1 point on a share nine times in ten, but another choice of orbitals often changes a share by 10 to 60% of itself, and typically moves a centre by 0.1 eV, or by 0.3 for an early metal's d and 0.7 for a metal's p."}, "notes": ["Our DFT code projects the states on free atoms' orbitals, made orthogonal by Löwdin's method, and our own script averages over energy, so counts and shares are approximate.", "A shell's centre is the mean energy of the middle 80% of its filled states, over all its element's atoms, and its marks are the means around their 10% and 90% points. Its count includes its share of the bonds, so a formally empty shell has one too.", "Energies are from the Fermi level, and states are counted down to −17 eV. A shell may have gaps between its marks, so its centre is a mean and needn't be a level. Weight in a distant band can pull a mark far out, and the centre too.", "Densities of states are of both spins, and are converged to about 5%, except beside narrow peaks and in dips. Those at the Fermi level are averaged over about 0.1 eV, so beside a steep edge they take in its tail.", "The rest of the states lies in shells that aren't named, such as most elements' outer s, or in no orbital, as between the atoms. Most metals' empty p shells aren't projected on, so their neighbours' counts and shares take in part of that weight."], "values": {"filled_shells": {"Nb 4d": {"electrons_per_atom": 4.4, "centre_eV": -3.08, "lower_mark_eV": -8.0, "upper_mark_eV": -0.9}, "Si 3p": {"electrons_per_atom": 2.7, "centre_eV": null, "lower_mark_eV": null, "upper_mark_eV": -2.0}, "As 4s": {"electrons_per_atom": 1.6, "centre_eV": -11.47, "lower_mark_eV": -13.1, "upper_mark_eV": -7.5}, "As 4p": {"electrons_per_atom": 3.4, "centre_eV": -3.72, "lower_mark_eV": -6.5, "upper_mark_eV": -1.7}}, "states_at_the_fermi_level_per_eV_per_atom": 0.18, "mean_states_per_eV_per_atom_in_ranges_from_the_fermi_level": {"−1.5 to 0 eV": 0.27, "−0.3 to 0 eV": 0.22, "0 to 0.3 eV": 0.2, "0 to 1.5 eV": 0.35}, "shares_at_the_fermi_level_percent": {"Nb 4d": 62, "As 4p": 20, "Si 3p": 7, "As 4s": 3, "the rest": 7}, "states_at_the_fermi_level_per_eV_per_atom_of_its_element": {"Nb 4d": 0.33, "Si 3p": 0.039, "As 4s": 0.018, "As 4p": 0.11}}, "structure": {"origin_choice": 2, "cell": {"a": 3.504, "c": 7.916}, "sites": [["Nb", "2c", 0.25, 0.25, 0.2544], ["Si", "2a", 0.75, 0.25, 0], ["As", "2c", 0.25, 0.25, 0.6131]], "relaxed_in": "r²SCAN", "starting_structure": "a measured one from the Crystallography Open Database"}, "ground_state": {"method": "r²SCAN", "program": "our DFT code", "energy_above_hull_meV_per_atom": 0, "magnetic_order": "none"}, "notes_on_the_results": {"notes": ["Part of Si 3p lies far down, among the s bands, which pull its lower mark down to −9.8 eV, and can pull its centre too, which comes out at −4.52 eV, so neither is given as a value.", "Within 1.5 eV of the Fermi level the density of states, per eV and atom and averaged over about 0.1 eV, is highest (0.71) at the upper end of that range. Within 1.5 eV of the Fermi level it is lowest (0.16) at +0.05 eV."]}, "run_times": {"this_property": ["Our DFT code, r²SCAN single point with density of states (6 atoms, 500 k-points, 3,249-point k-mesh for the density of states): 14 s on 4 vCPUs (AMD EPYC)."]}}